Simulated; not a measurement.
{"formula": "WSe2", "space_group": "P6_3/mmc", "property": "the electronic and static permittivities, Born charges and optical vibrations at Γ", "method": {"name": "the dielectric response, starting from the crystal as relaxed in B3LYP", "program": "our DFT code", "run_in": "B3LYP", "by_quantity": ["birefringence: B3LYP, of the electrons alone, at long wavelengths; in size", "refractive index: B3LYP, of the electrons alone, at long wavelengths"], "in_general": "Perturbation theory gives the electronic permittivity and, except in most magnets, the Born charges. Where it can't take the ground state's functional, another stands in. Harmonic vibrations give the ions' part. Against measurements, r²SCAN's electronic permittivity was typically 5% off (HSE06's 2%), at worst 31% high or 66% low, and the top frequency 3%. Across 120 crystals, r²SCAN's static permittivity was typically 4% off below 20, and 21% above. Our DFT code gives the electrons' response and force constants. A repeat uses VASP. Our own scripts take slopes where runs give only forces or Berry phases, impose symmetry and sum rules, find the modes, and apply Gonze and Lee's formulas.", "caveats": ["Our DFT code calculated the response to a field and the vibrations at Γ by perturbation theory in B3LYP, for the relaxed crystal. The force constants come from a coarser k-mesh than usual, and are corrected by the change that r²SCAN shows between the two. The field's k-mesh was a little too coarse. So the response is corrected by two thirds of the change that r²SCAN shows from that mesh to a converged one, since HSE06's electronic permittivity changed by about that share in our tests.", "Those differ slightly, which adds to the error of any difference between the runs, and can by itself fail a check."]}, "caution": "Some of these results are doubtful; see the notes after them.", "structure": {"cell": {"a": 3.361, "c": 22.481}, "sites": [["W", "2c", "1/3", "2/3", 0.25], ["Se", "4f", "1/3", "2/3", 0.6761]], "relaxed_in": "B3LYP", "starting_structure": "a measured one from the Crystallography Open Database"}, "values": {"electronic_permittivity": 6.55, "static_permittivity": 6.6, "refractive_index": 2.559, "birefringence": 1.577, "lowest_optical_vibration_at_Γ_in_cm⁻¹": 0, "highest_vibration_at_Γ_without_the_longitudinal_shift_in_cm⁻¹": 302, "highest_vibration_at_Γ_with_the_longitudinal_shift_in_cm⁻¹": 302}, "notes_on_the_results": {"notes": ["Our DFT code calculated the response to a field and the vibrations at Γ by perturbation theory in B3LYP, for the relaxed crystal. The force constants come from a coarser k-mesh than usual, and are corrected by the change that r²SCAN shows between the two. The field's k-mesh was a little too coarse. So the response is corrected by two thirds of the change that r²SCAN shows from that mesh to a converged one, since HSE06's electronic permittivity changed by about that share in our tests. Uncorrected, its mean is 6.38.", "Electronic permittivity ε∞, with the ions held: 8.84 in the plane of a and b and 1.95 along c, with a mean of 6.55. Well below the gap and above the vibrations, the mean gives a refractive index of 2.559, and the birefringence is 1.577, with the lower index for a field along c.", "Born charges in e, as means over directions: W −0.76 (principal values −1.06, −1.06 and −0.14), Se +0.38 (principal values +0.07, +0.53 and +0.53).", "Static permittivity, with the ions free and the cell held: 8.95 in the plane of a and b and 1.95 along c, with a mean of 6.62. Of the 0.07 that the ions add to the mean, 0.07 comes from the vibration at 243 cm⁻¹ (kinetic energy 54% Se and 46% W). The polar vibrations' mean frequency, weighted by what each adds and taken over inverse squares, is 243 cm⁻¹.", "Optical vibrations at Γ, without the longitudinal shift, in cm⁻¹: 0 (×2), 1, 171 (×2), 171 (×2), 243 (×2), 243* (×2), 247, 247, 302*, 302. Those marked * are infrared-active. The lowest one's kinetic energy is 54% W and 46% Se, and the highest one's 54% Se and 46% W. With the field that a long polar wave brings, the highest frequency in any direction is 302 cm⁻¹.", "The lowest frequency is too near zero to tell whether the crystal would distort, since for such a vibration a real one under 20 cm⁻¹ can't be told from an imaginary one."], "on_the_method": {"caveats": ["The lowest frequency is too near zero to tell whether the crystal would distort, since for such a vibration a real one under 20 cm⁻¹ can't be told from an imaginary one.", "Its layers, chains or molecules are all but unbound in this functional, so its volume probably depends on where the relaxation stopped."]}}, "run_times": {"this_calculation": ["Our DFT code, B3LYP DFPT Γ-point phonons with their ground state (6 atoms, 98 k-points): 2.6 min on 32 vCPUs (AMD EPYC).", "Our DFT code, r²SCAN DFPT Γ-point phonons with their ground state, 2 runs (6 atoms): 28 s (98 k-points) and 31 s (128 k-points) on 16 vCPUs (Intel Xeon).", "Our DFT code, B3LYP single point (6 atoms, 27 k-points): 16 s on 16 vCPUs (Intel Xeon).", "Our DFT code, B3LYP DFPT permittivity and Born charges with their ground state (6 atoms, 27 k-points): 2.2 min on 16 vCPUs (Intel Xeon).", "Our DFT code, r²SCAN DFPT permittivity and Born charges with their ground state (6 atoms, 27 k-points): 50 s on 4 vCPUs (Intel Xeon).", "Our DFT code, r²SCAN DFPT permittivity and Born charges with their ground state (6 atoms, 128 k-points, 144-point k-mesh for the density and further k-points of its own for the field's response): 62 s on 4 vCPUs (Intel Xeon).", "Together these used 2.4 vCPU-hours."]}}